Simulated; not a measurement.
{"formula": "CdCo2Se4", "space_group": "Fd-3m", "property": "refractive index and optical absorption", "method": {"name": "r²SCAN by independent particles, moved to HSE06's gap, without excitons, local fields, phonons or spin–orbit coupling", "program": "dft"}, "notes": ["The onsets share the error of HSE06's gap. In our tests on eight compounds of Cr, Fe, Co or Ni without moments, HSE06's gap was always wider than the measured one, by 0.5 to 2.3 eV, about as much as it lay above plain r²SCAN's.", "Coordinates of k are in the reciprocal axes of the conventional cell."], "caution": "Some of these results are doubtful; see the notes after them.", "structure": {"origin_choice": 2, "cell": {"a": 10.374}, "sites": [["Cd", "8a", 0.125, 0.125, 0.125], ["Co", "16d", 0.5, 0.5, 0.5], ["Se", "32e", 0.269, 0.269, 0.269]], "relaxed_in": "r²SCAN", "starting_structure": "a guess, made by putting other elements into a structure that a learned potential had relaxed, and scaling its cell"}, "values": {"refractive_index_at_long_wavelengths": 3.43, "electronic_permittivity": 11.8, "refractive_index_at_589_nm": 4.67, "abbe_number": null, "onset_of_direct_absorption_at_1_per_μm_eV": 1.76, "onset_above_band_gap_eV": 0.73, "onset_of_direct_absorption_at_10_per_μm_eV": 2.02, "direct_absorption_at_589_nm_per_μm": 16, "efficiency_of_an_ideal_solar_cell_0.5_μm_thick_by_direct_absorption_percent": 13.4}, "ground_state": {"method": "r²SCAN", "program": "dft", "energy_above_hull_meV_per_atom": 52, "magnetic_order": "none"}, "notes_on_the_results": {"notes": ["The shift to HSE06's gap, of 0.91 eV, is probably set by d or f levels. It would then be false for the other transitions, and this spectrum far from the real one.", "Every transition is moved up by 0.91 eV, which makes the least direct gap 1.73 eV, as in HSE06. The band gap in HSE06 is 1.02 eV, and without phonons nothing is absorbed between the two.", "The transition across r²SCAN's least direct gap, at a point near k = (0.7, 0, 0), is weak: its Kane energy 2|p|²/m is 0.08 eV, as a mean over polarisations. That is summed over the 2 transitions within about 0.03 eV of the lowest. The first transition at that point whose mean Kane energy is 1 eV or more lies 0.40 eV higher.", "Up to 9 eV, the mean ε₂, smoothed by 0.1 eV, has peaks of 20 at 2.6 eV, 7.5 at 5.6 eV and 7.8 at 6.4 eV.", "Light of 589 nm lies above the direct gap, so the index there is the real part of a complex one, which we haven't tested and which can change fast with the wavelength. The index rises by 0.0218 from 656 to 486 nm, for an Abbe number of 168.3, which doesn't count, since the crystal absorbs at or near those wavelengths.", "Sunlight (AM1.5G) offers 46.9 mA/cm² above the band gap of 1.02 eV, of which a film 500 nm thick on a mirror, with no reflection at its front, absorbs 20.4 by direct transitions. With only the radiative loss of a perfect absorber with that gap, a film's efficiency would be 13.4%. With so indirect a gap a real film also absorbs with a phonon's help, as silicon does, and could be far more efficient. That is as uncertain as the absorption near the edge.", "The shift exceeds the gap that it corrects, so the strength of the absorption near the edge is uncertain.", "Spin–orbit coupling, which is left out, narrows the least direct gap by 0.15 eV, and may move the onsets by as much.", "If this gap lies between the filled and the empty d levels of Co, HSE06 may overstate it, since in pyrite it sets such levels over 1 eV farther apart than GW does (Zhang and Jiang, 2021, Front. Chem. 9, 747972). The onsets would then be too high, and the index too low.", "The remaining notes are on the crystal's structure and ground state.", "In r²SCAN, a gap as narrow as this crystal's is often half the real one, or less."], "on_the_method": {"known_error": "In our test on pyrite, in which so large a shift was set by d levels, this method put the edge of absorption over 1 eV too high."}}, "run_times": {"this_property": ["HSE06 single point with band energies (14 atoms, 4×4×4 k-mesh, bands at 2 k-points): 45 s on 16 vCPUs (Intel Xeon).", "r²SCAN single point with independent-particle optics (14 atoms, 5×5×5 k-mesh, 192 bands, k·p interpolation between the k-points): 38 s on 4 vCPUs (AMD EPYC).", "r²SCAN single point with independent-particle optics (14 atoms, 5×5×5 k-mesh, 1 k-point for the optics, 40 empty bands): 10 s on 4 vCPUs (AMD EPYC).", "Together these used 15 vCPU-minutes."]}}